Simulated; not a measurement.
{"formula": "GdAuAl4Ge2", "space_group": "R-3m", "property": "optical response and colour of a metal", "method": {"name": "r²SCAN", "program": "dft", "known_error": "In our tests on 21 metals, its reflectance near 633 nm missed the measured one by 4 percentage points in the median, but by 19 to 28 in copper, TiN and AuAl₂, and in an earlier test by 38 in VN."}, "notes": ["The spectrum is that of independent particles, without local fields or spin–orbit coupling. The free electrons' damping isn't calculated, but taken as 0.1 eV. The transitions between bands are smeared by 0.1 eV, and their lifetimes, which would smooth peaks and dips, are left out.", "A reflectance is a flat surface's at normal incidence, and the colour is that of its mirror reflection in daylight. They and ε are means over polarisations. The film is free-standing and has that mean ε, and the sunlight is AM1.5G. The sphere is far smaller than the wavelength, and a value for a range is a mean over photon energy.", "These are the figures of the magnetic order that is given, and can change much with that order. The plasma energy and colour can be far off if the moments are false. r²SCAN misplaces the f levels of Gd, so the transitions from or to them are unreliable.", "The lowest plasmon is taken as the first energy at which ε₁ rises through zero with an ε₂ under 2, or under 5 if that zero is sharp. The strongest peak of energy loss can lie far higher. Over 8 eV ε₁ often grazes zero, so the plasmon can be many eV wide, and another zero could have counted. Its energy hasn't been tested against measurement.", "The remaining notes are on the crystal's structure and ground state.", "r²SCAN can choose the wrong magnetic order in a metal."], "caution": "The crystal's structure or ground state is in some doubt; see the notes after the results.", "values": {"unscreened_plasma_energy_of_free_electrons_eV": 3.69, "least_unscreened_plasma_energy_over_polarisations_eV": 1.83, "polarisation_of_plasmon_and_onset": "across c", "lowest_plasmon_eV": 15.41, "interband_onset_eV": null, "reflectance_percent": {"450 nm": 51, "550 nm": 48, "633 nm": 47, "650 nm": 46}, "permittivity_at_633_nm": {"ε1": 13, "ε2": 18}, "interband_ε2": {"0.5 eV": 21, "0.75 eV": 14, "1 eV": 9.3, "1.25 eV": 13, "1.5 eV": 15, "2 eV": 19, "3 eV": 18, "5 eV": 11}, "colour_CIELAB": {"L*": 75, "a*": -1, "b*": -2, "C*": 3}, "sunlight_absorbed_by_an_opaque_piece_percent": 51, "daylight_through_a_10_nm_film_percent": 21, "width_of_hyperbolic_range_eV": 0.4, "absorption_of_a_small_sphere_in_water_um2_per_um3": {"400 to 700 nm": 10, "700 to 1350 nm": 5.6}, "mean_interband_ε2_from_800_to_2500_nm": 14}, "structure": {"cell": {"a": 4.212, "c": 31.13}, "sites": [["Gd", "3a", 0, 0, 0], ["Au", "3b", 0, 0, 0.5], ["Al", "6c", 0, 0, 0.1923], ["Al", "6c", 0, 0, 0.4172], ["Ge", "6c", 0, 0, 0.2769]], "relaxed_in": "r²SCAN", "starting_structure": "a calculated one from the Open Quantum Materials Database"}, "ground_state": {"method": "r²SCAN", "program": "dft", "energy_above_hull_meV_per_atom": 0, "magnetic_order": "ferromagnetic", "kind_of_order_is_decided_in_this_method": false}, "notes_on_the_results": {"notes": ["The free electrons' plasma energy is 3.69 eV (4.3 across c and 1.8 along c). The plasmon is given for light polarised across c, where the crystal conducts best. That polarisation's ε₁ first rises through zero at 1.02 eV, but with an ε₂ of 9.5 that is too damped to count as a plasmon. The lowest zero that is sharp, or has little loss, is the plasmon at 15.41 eV.", "Up to 8 eV, the mean ε₂ of the transitions between bands has local peaks of 21 at 0.5 eV, 22 at 2.5 eV and 20 at 4.0 eV. For light polarised across c, the ε₂ of the transitions between bands is already over 1 at 0.3 eV, the lowest energy that is looked at, so no onset is given. A clear window, in which it stays under 1 just above the plasmon, is looked for only where the plasmon lies under 5 eV.", "At 633 nm, depending on the polarisation, it reflects 45% across c and 51% along c, a contrast of 7 points by the unrounded values.", "Between 0.5 and 5 eV, a small sphere of it in water absorbs with its most prominent peak at 0.98 eV, where its cross-section for each volume is 7.8 μm² per μm³ and ε is −2.6 + 9.7i for the polarisation that absorbs most. By 5 eV that cross-section has risen further, to 41. The sphere's plasmon needs ε₁ near −3.5 and a small ε₂.", "From 0.44 eV to 0.84 eV the crystal is hyperbolic: ε₁ is negative for one polarisation and positive for another, and in both larger in size than ε₂. The loss matters least at 0.50 eV, where ε is −48 + 39i across c and 19 + 16i along c. Its lower end is set by the positive ε₁, and just beyond it ε is 16 + 16i along c. Its upper end is set by the negative ε₁, and just beyond it ε is −12 + 12i across c.", "The remaining notes are on the crystal's structure and ground state.", "The magnetic order is undecided, since the lowest states are too close to rank with confidence."]}, "run_times": {"this_property": ["r²SCAN single point with independent-particle optics (8 atoms, 722 k-points, 59 empty bands, spin-polarised): 24 min on 16 vCPUs (AMD EPYC)."]}}